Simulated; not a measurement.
{"step": "CH3CH2I* → C2H5* + I*", "covered_by": "CH2CHCH2*, 3 in the cell, or 2.7 a nm²", "face": "Mo(110)", "about": "Part of a network of reactions for the thermal atomic layer deposition of Mo on itself. The slab was cut from the crystal at rev-vdW-DF2's lattice (a = 3.149 Å), and is 6.7 Å thick, with its lowest 50% of atoms held. In rev-vdW-DF2's tests of this slab with Cl, CO and an adatom, a finer k-mesh than the energies' moved an energy of adsorption by up to 0.03 eV (1.5%), a wider cell (where the site was the same) by 0.02 eV (0.8%), and more held layers by 0.02 eV (0.9%), where the percentages are of those energies' mean size. ", "method": "Plane-wave PAW DFT in our DFT code. rev-vdW-DF2 made the structures and vibrations, from starts that learned potentials proposed, and r²SCAN+rVV10, optB88-vdW and RPBE are single points on those structures. optB88-vdW is close kin to rev-vdW-DF2, so their agreement shows little. RPBE has no dispersion, so it binds large fragments too weakly, to the slab and to each other. A star marks what is adsorbed. Energies are electronic, with no zero-point energy unless they say so. PET-MAD ran with D3 dispersion. The slab is Mo64, with its lowest 32 atoms held, in a cell of 1.12 nm² by 25 Å, with a dipole correction. Its k-mesh is 2×2 shifted for structures and 3×3 for energies, which are extrapolated from a Gaussian smearing of 0.2 eV. Each energy had a search for lower electronic states. rev-vdW-DF2's also tested for a magnet, and the other methods have spin only where it found one. In a bond or a structure the slab's atoms are marked (s) and the layer's (l), and z is from the slab's highest atom under the layer alone. Atoms count as bonded within 1.22 times the sum of their covalent radii plus 0.1 Å, and hollows of different stacking aren't told apart. Wavenumbers are with the slab held still, so by the reduced mass the stretch of a bond to one of its atoms is too low, by up to about half where that atom is much the lighter. The layer is held still too, so the stretch of a heavy atom's bond to one of its light atoms can be several times too low. The layer's copies are spectators, and whatever the equation names is added to them. Every structure has that same count, which stay whole on the slab but are arranged anew, and its energy is taken against the layer alone, as its own search arranged it, which needn't be the lowest way. What is added can squeeze the spectators into the rest of a small cell, which can cost more than on a wide face at this coverage. Only a metal atom that is added, bare or in a complex, may bond to spectators, and not if one of its ligands is their like. Any other bond to one counts as another species, and so as another step. Whether such a layer would form, or last at a process's temperature, isn't tested here. Each reactant and product is at its lowest found, in a cell of its own with the whole layer.", "the_layer_alone_in_rev-vdW-DF2": {"copies_by_their_bonds": {"C to 1 Mo; C to 2 Mo; C to 3 Mo; H to 1 Mo (×2)": 2, "C to 1 Mo; C to 3 Mo (×2); H to 1 Mo (×2)": 1}}, "search": "The learned potential PET-MAD began 18 scans and 40 guesses with the bonds half made, tried tops in 112 further arrangements of the spectators, and refined the lowest. DFT tried 3 of its lowest paths, and a lower one may exist. Moves between sites, of the spectators too, are taken to be faster than the step.", "known_errors": ["Against 15 barriers of small molecules on Ru, Rh, Ir and NiAl, derived from measurements (three are those of functionals that match molecular beams, one of them RPBE), the mean absolute error was 0.41 eV (46% of the mean size) in rev-vdW-DF2, 0.50 (55%) in r²SCAN+rVV10, 0.35 (39%) in optB88-vdW and 0.16 (18%) in RPBE. On average rev-vdW-DF2 put the 7 from the gas 0.56 eV (77%) too low, the 5 splittings on the surface 0.29 eV (31%) too low and the 3 recombinations 0.28 eV (22%) too high. In rev-vdW-DF2, 29 differences between them of over 0.2 eV (0.87 on average) were 58% off, and 86% had the right sign. So rev-vdW-DF2 missed our pass mark (0.2 eV and 25%, with differences under 50% off and 85% right in sign). RPBE met it. Trends between faces are barely tested. No measured case had a halogen, a precursor or a large ligand, or was on Mo or a silicide.", "That check is of clean faces. Among spectators only two values were checked, water's binding among O on Ru and CO's barrier to burning among O on Rh (with 0.44 of a layer, against the measured 0.5), and the mean absolute error was 0.18 eV (20% of the mean size) in rev-vdW-DF2, 0.33 (37%) in r²SCAN+rVV10, 0.18 (21%) in optB88-vdW and 0.27 (30%) in RPBE. These are too few for a pass.", "A lower arrangement may exist. A fragment that is no step's reactant has seldom had such a start.", "Of 161 random states and tops on covered faces, a search twice as long from another seed found one lower by over 0.1 eV for 29 (18%), by 1.12 eV at most, and only a higher one for 25. It found one for 1 of the 2 that had none.", "In 14 random cases with no spin in the narrower cells, VASP's r²SCAN+rVV10 gave the saddles' heights over their two ends within 0.008 eV of this program's on average (1.0% of their mean size), and 0.04 eV at worst."], "outcome": "The top is a saddle that was converged on DFT's forces, with a negative curvature along its mode. DFT relaxations from its two sides gave the structures before and after it. Those could stop at 0.05 eV/Å, so either may be a shelf and no true minimum.", "top_above_the_reactants_eV": {"covered": {"rev-vdW-DF2": 0.26, "r²SCAN+rVV10": 0.16, "optB88-vdW": 0.21, "RPBE": 0.37, "range": "0.21 eV, 84% of their mean size (0.10 eV without RPBE)"}, "clean": {"rev-vdW-DF2": 0.25, "r²SCAN+rVV10": 0.24, "optB88-vdW": 0.26, "RPBE": 0.31}}, "top_above_the_free_molecule_eV": {"covered": {"rev-vdW-DF2": -0.83, "r²SCAN+rVV10": -1.04, "optB88-vdW": -0.94, "RPBE": 0.23, "range": "1.27 eV, 167% of their mean size (0.21 eV without RPBE)", "signs": "differ, but only by RPBE's"}, "clean": {"rev-vdW-DF2": -1.16, "r²SCAN+rVV10": -1.31, "optB88-vdW": -1.15, "RPBE": -0.24}}, "top_above_the_products_eV": {"covered": {"rev-vdW-DF2": 2.26, "r²SCAN+rVV10": 2.41, "optB88-vdW": 2.19, "RPBE": 1.88, "range": "0.53 eV, 24% of their mean size (0.22 eV without RPBE)"}, "clean": {"rev-vdW-DF2": 2.32, "r²SCAN+rVV10": 2.55, "optB88-vdW": 2.22, "RPBE": 2.0}}, "reaction_energy_eV": {"covered": {"rev-vdW-DF2": -2.0, "r²SCAN+rVV10": -2.25, "optB88-vdW": -1.97, "RPBE": -1.5, "range": "0.75 eV, 39% of their mean size (0.28 eV without RPBE)", "signs": "agree"}, "clean": {"rev-vdW-DF2": -2.07, "r²SCAN+rVV10": -2.31, "optB88-vdW": -1.96, "RPBE": -1.69}}, "rise_of_the_top_from_the_clean_face_eV": {"rev-vdW-DF2": 0.32, "r²SCAN+rVV10": 0.27, "optB88-vdW": 0.21, "RPBE": 0.47, "range": "0.26 eV, 82% of their mean size (0.11 eV without RPBE)", "signs": "agree"}, "rates": {"about": "By transition-state theory, at kT/h over the highest in free energy of the top and the two sides, with no tunnelling, diffusion or count of equivalent paths. Where two fragments meet, a constant is per site, and is to be multiplied by both coverages. The adsorbate's atoms vibrate harmonically on a rigid slab, with imaginary modes and those under 50 cm⁻¹ raised to that, which understates the entropy of what is loosely bound. They leave out the layer's own vibrations and the entropy of its arrangements.", "°C": [200, 300, 400], "forward": {"rev-vdW-DF2_zero_point_change_to_the_top_eV": -0.05, "rev-vdW-DF2_prefactor_over_the_top_at_300_°C_per_s": "4.3e+12", "log10_rate_constant_per_s": {"rev-vdW-DF2": [10.4, 10.8, 11.1], "r²SCAN+rVV10": [11.5, 11.7, 11.9], "optB88-vdW": [10.9, 11.2, 11.5], "RPBE": [9.2, 9.8, 10.3], "range": [2.3, 1.9, 1.6], "range_without_RPBE": [1.1, 0.9, 0.8]}}, "backward": {"rev-vdW-DF2_zero_point_change_to_the_top_eV": 0.0, "rev-vdW-DF2_prefactor_over_the_top_at_300_°C_per_s": "8.1e+13", "log10_rate_constant_per_s": {"rev-vdW-DF2": [-10.3, -6.0, -3.0], "r²SCAN+rVV10": [-11.9, -7.3, -4.1], "optB88-vdW": [-9.5, -5.3, -2.4], "RPBE": [-6.2, -2.6, -0.1], "range": [5.7, 4.7, 4.0], "range_without_RPBE": [2.4, 2.0, 1.7]}}, "from_the_gas": {"about": "Of an ideal gas that is trapped at every collision, and then either leaves or takes this step, on 15 sites a nm². It assumes a free way to where the path begins, which may be a ready hole in the layer, so the real chance may be orders of magnitude lower.", "collisions_per_site_and_s_at_10_Pa": [6500.0, 5900.0, 5400.0], "log10_chance_per_collision_if_the_way_in_is_free": {"rev-vdW-DF2": [0.0, 0.0, 0.0], "r²SCAN+rVV10": [0.0, 0.0, 0.0], "optB88-vdW": [0.0, 0.0, 0.0], "RPBE": [-5.8, -5.2, -4.8], "range": [5.8, 5.2, 4.8], "range_without_RPBE": [0.0, 0.0, 0.0]}}}, "in_rev-vdW-DF2": {"apart": {"CH3CH2I*": "I to 3 Mo", "C2H5*": "C to 3 Mo; H to 1 Mo (×3); C to 1 Mo", "I*": "I to 3 Mo"}, "along_the_path": {"before": {"eV_against_the_top_on_the_structures_mesh": -0.22, "parting_C5–I8_Å": 2.4, "bonded": "I to 3 Mo"}, "top": {"eV_against_the_top_on_the_structures_mesh": 0.0, "parting_C5–I8_Å": 2.83, "bonded": "I to 3 Mo"}, "after": {"eV_against_the_top_on_the_structures_mesh": -1.24, "parting_C5–I8_Å": 4.2, "bonded": "C to 2 Mo; H to 1 Mo; I to 3 Mo"}}, "at_the_top": {"bonds_to_the_slab_Å": {"I8–Mo(s)": [2.78, 2.83, 2.93]}, "own_bonds_Å": {"C1–H2": 1.11, "C1–H3": 1.1, "C1–H4": 1.1, "C1–C5": 1.5, "C5–H6": 1.09, "C5–H7": 1.09}, "bader_charge_e": -0.47, "bader_charges_e": {"C1": 0.03, "H2": 0.0, "H3": -0.01, "H4": -0.01, "C5": -0.16, "H6": -0.0, "H7": -0.0, "I8": -0.34}, "work_function_eV": {"the_layer_alone": 3.64, "with_it": 3.58}, "moment_of_the_cell_μB": 0.21, "wavenumbers_cm-1": "140i 52 81 85 98 107 129 165 182 427 700 806 957 1036 1171 1347 1406 1422 1428 2865 2940 2984 3004 3094", "to_the_nearest_spectators_Å": ["H6–H(l) 2.27", "I8–H(l) 2.96", "I8–H(l) 3.12"], "structure_Å": "C1 0.00 0.00 4.38; H2 0.72 -0.46 5.09; H3 0.51 0.89 3.97; H4 -0.86 0.35 4.97; C5 -0.40 -0.97 3.32; H6 0.38 -1.33 2.64; H7 -1.13 -1.74 3.59; I8 -2.45 0.61 2.17; Mo(s) -0.93 -0.60 -0.03; Mo(s) -1.90 2.05 -0.14; Mo(s) -3.67 -0.53 -0.12; H(l) 0.48 -3.52 2.06; H(l) -4.20 -1.76 2.41; H(l) -5.46 1.43 2.26"}}, "doubts": ["The barrier to getting through the layer from the gas has no estimate here, and may be what limits this step."], "run_times": ["a search for a fragment's layers with the learned potential PET-MAD (128 atoms): 2,305 s on 16 vCPUs (AMD EPYC).", "anneals by molecular dynamics, and relaxations with a learned potential, and not DFT (88 atoms): 115 s on one shared H100.", "relaxations with a learned potential, and not DFT (88 atoms): 1 s on one shared H100.", "rev-vdW-DF2 relaxation of a slab in our DFT code, 5 runs (88 atoms): 65 to 91 s each on 16 vCPUs (AMD EPYC).", "rev-vdW-DF2 single point on a slab in our DFT code, with a search for lower electronic states, 3 runs (88 to 96 atoms): 36 to 806 s each on 16 vCPUs (AMD EPYC, Intel Xeon).", "a search for a fragment's poses with the learned potential PET-MAD (72 atoms): 280 s on 16 vCPUs (AMD EPYC).", "a search for a step's saddles with the learned potential PET-MAD, 2 runs (72 to 96 atoms): 686 to 2,085 s each on 16 vCPUs (AMD EPYC, Intel Xeon).", "a search for a fragment's poses among spectators with the learned potential PET-MAD (96 atoms): 232 s on 16 vCPUs (AMD EPYC).", "rev-vdW-DF2 search for a saddle and its ends in our DFT code, with the learned potential PET-MAD choosing the steps (96 atoms): 2,476 s on 16 vCPUs (Intel Xeon).", "r²SCAN+rVV10 single point on a slab in our DFT code, with a search for lower electronic states, 2 runs (88 to 96 atoms): 230 to 1,410 s each on 16 vCPUs (AMD EPYC, Intel Xeon).", "optB88-vdW single point on a slab in our DFT code, with a search for lower electronic states, 2 runs (88 to 96 atoms): 41 to 271 s each on 16 vCPUs (AMD EPYC).", "RPBE single point on a slab in our DFT code, with a search for lower electronic states, 2 runs (88 to 96 atoms): 42 to 477 s each on 16 vCPUs (AMD EPYC, Intel Xeon).", "rev-vdW-DF2 force constants of an adsorbate by finite differences in our DFT code, 2 runs (96 atoms): 544 to 629 s each on 16 vCPUs (AMD EPYC, Intel Xeon)."]}